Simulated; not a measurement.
{"formula": "KYFeCl6", "space_group": "C2", "property": "refractive index and optical absorption", "method": {"name": "r²SCAN+U+rVV10 by independent particles, moved to HSE06's gap, without excitons, local fields, phonons or spin–orbit coupling", "program": "dft", "known_error": "We have no test on magnets, and in our tests on 54 other crystals with direct gaps over 1.2 eV, it missed the refractive index measured below the gap by 3% on average."}, "notes": ["In a magnet one shift for all transitions is crude, and those within an ion's own shell, which colour many such crystals, are missing.", "The onsets share the error of HSE06's gap. In our tests on 44 magnetic insulators of 3d metals, HSE06 missed the measured gap, mostly an edge of absorption, by 0.7 eV on average, and was usually too wide.", "Coordinates of k are in the reciprocal axes of the conventional cell.", "The remaining notes are on the crystal's structure and ground state.", "The crystal's structure is within 0.1 Å of space group P312.", "In our tests on five chlorides and bromides, the gap in r²SCAN with a U was up to 1.5 eV too narrow.", "r²SCAN+U+rVV10 can choose the wrong magnetic order, or give one to a crystal that really has none.", "With a U, an order of the d orbitals can distort a crystal far more than it really does."], "caution": "Some of these results are doubtful; see the notes after them.", "structure": {"cell": {"a": 6.684, "b": 11.458, "c": 6.653, "beta": 90.41}, "sites": [["K", "2a", 0, 0, 0], ["Y", "2b", 0, 0.3329, 0.5], ["Fe", "2b", 0, 0.669, 0.5], ["Cl", "4c", 0.1317, 0.5087, 0.72], ["Cl", "4c", 0.1742, 0.8113, 0.7206], ["Cl", "4c", 0.196, 0.1802, 0.7209]], "relaxed_in": "r²SCAN+U+rVV10 (U = 2.5 eV on Fe)", "starting_structure": "a calculated one from the Alexandria database"}, "values": {"refractive_index_at_long_wavelengths": 1.71, "electronic_permittivity": 2.91, "refractive_index_at_589_nm": 1.73, "refractive_index_at_589_nm_by_polarisation": {"at 7° from c": 1.71, "nearly perpendicular to the bc plane": 1.74, "along b": 1.75}, "birefringence_at_long_wavelengths": 0.029, "birefringence_at_589_nm": 0.033, "abbe_number": 37, "onset_of_direct_absorption_at_1_per_μm_eV": 5.18, "onset_above_band_gap_eV": 1.43, "onset_of_direct_absorption_at_10_per_μm_eV": 5.73, "direct_absorption_at_589_nm_per_μm": 0, "efficiency_of_an_ideal_solar_cell_0.5_μm_thick_by_direct_absorption_percent": 0.0}, "ground_state": {"method": "r²SCAN+U+rVV10", "program": "dft", "energy_above_hull_meV_per_atom": 27, "magnetic_order": "ferromagnetic", "kind_of_order_is_decided_in_this_method": false}, "notes_on_the_results": {"notes": ["Every transition is moved up by 0.65 eV, which makes the least direct gap 3.75 eV, as in HSE06. That is also its band gap.", "The transition across r²SCAN+U+rVV10's least direct gap, at the zone-boundary point k = (0, 1, 0), is forbidden or nearly so: its Kane energy 2|p|²/m is under 0.01 eV. No transition at that point up to 3.0 eV higher has a mean Kane energy of 1 eV.", "Direct absorption that is under 1 per μm, but can still matter in a thick piece, begins at the least direct gap of 3.75 eV.", "Some polarisation reaches 1 per μm at 4.50 eV, but from 4.51 to 5.13 eV none does, and only at 5.29 eV do they all. The first polarisation lies along b and the last at 20° from c, 90° apart. In between, the strongest absorption falls back to 0.00 per μm, at 4.72 eV.", "Up to 11 eV, the mean ε₂, smoothed by 0.1 eV, has peaks of 2.8 at 6.9 eV and 4.7 at 9.0 eV.", "A weaker band lies below the main absorption, and the onset at 1 per μm may be either's.", "The remaining notes are on the crystal's structure and ground state.", "The crystal's relaxation began in space group P312 with 9 atoms in the primitive cell, and didn't keep that symmetry.", "The magnetic order is undecided, since the lowest states are too close to rank with confidence.", "The gap depends on the order: in r²SCAN+U+rVV10 and on the same k-points, another state, with opposed spins and no net moment, has a gap that is 0.10 eV wider."]}, "run_times": {"this_property": ["HSE06 single point with band energies (9 atoms, 3×3×3 k-mesh, bands at 5 k-points, spin-polarised): 48 s on 16 vCPUs (Intel Xeon).", "r²SCAN+U+rVV10 single point with independent-particle optics (9 atoms, 192 k-points, 97 bands, k·p interpolation between the k-points, spin-polarised): 75 s on 16 vCPUs (Intel Xeon).", "r²SCAN+U+rVV10 single point with independent-particle optics (9 atoms, 192 k-points, 1 k-point for the optics, 30 empty bands, spin-polarised): 50 s on 16 vCPUs (AMD EPYC).", "Together these used 46 vCPU-minutes."]}}